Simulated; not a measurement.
{"material": "amorphous SiO₂/largely crystalline HfO₂ with an oxide layer of 50% Dy and 50% V", "family": "dipole layers between amorphous silica and largely crystalline hafnia", "design": {"dopant": "Dy", "codopant": "V", "share": 50}, "added_cations_1e14_per_cm2": {"Dy": 3.63, "V": 3.63}, "method": "Learned potentials made this structure. NEP89 quenched the two films, and PET-MAD relaxed them, and then, with every mass set to 25 u, melted the middle of the stack at 5000 K, held it at 3200 K for 4.5 ps, cooled it to 1400 K in 9 ps and then to 100 K, and relaxed it. r²SCAN in our DFT code at 500 eV (PAW, Γ point, dipole correction) then relaxed it for up to 12 steps, towards 0.12 eV/Å. Atoms tagged 0 stayed where the potentials put them, and those tagged 2 moved as one body. The undoped stacks' and crystalline oxides' values were calculated beforehand in our DFT code, with the same PAW files. A threshold shift is the vacuum step of a blank, which is the same stack with a layer of HfO₂, less this stack's. The learned potential is poor for open 4f shells, so it melted Y in place of Dy, and only the DFT relaxation tells the two apart. There Dy is trivalent, with its 4f electrons held in the core, so their levels are left out of the gap.", "check_against_measurements": "This method missed its check: for six elements, differences between mean shifts were 0.32 V off, where 0.25 was allowed and predicting no change gives 0.44. That supports a large change's direction, and not its size. The other quantities are unchecked. Measured with Dy alone, in other stacks: about −0.25 V from a 1 nm cap, of which an unknown share reached the interface (Van Elshocht et al., Journal of Vacuum Science and Technology B 27, 209, 2009). No measured shift was compared for V.", "limits": "There is no silicon channel, gate metal or fixed charge, and the layer was put at the interface by hand. The potentials have no explicit long-range electrostatics. PET-MAD's energies favour large dipoles more than r²SCAN's do, so it probably exaggerates differences between layers. The slab's free faces can set its gap. The melt's height is fixed by an assumed volume for each oxide, which the added thickness mostly repeats.", "note": "This is one small glass. Its step scatters from glass to glass by 0.6 to 1.2 V, depending on the layer, so only the mean of many is a prediction. A state's shares are as our DFT code divides it among the atoms, and another division would give other shares.", "caution": "Some of these results are doubtful; see the notes after them.", "zero_of_the_shifts": "The blank only adds HfO₂ to HfO₂, which should shift nothing, yet its vacuum step lies 0.26 ± 0.05 V from that of the stack with no layer, for an unknown cause. So the zero of these shifts is unsure by about that much, and those from the blank were mostly more negative than the measured ones.", "threshold_shift_of_all_cells_V": {"mean": -0.297, "standard_error": 0.083, "cells": 126, "mean_from_the_stack_with_no_layer": -0.037}, "r2SCAN": {"vacuum_step_hafnia_less_silica_eV": -0.758, "slab_gap_eV": 1.977, "highest_filled_state_shares": {"O": 0.93, "Si": 0.0, "Hf": 0.05, "V": 0.02, "Dy": 0.0}, "lowest_empty_state_shares": {"O": 0.27, "Si": 0.01, "Hf": 0.01, "V": 0.7, "Dy": 0.01}, "threshold_shift_V": -0.826, "largest_force_left_eV_per_angstrom": 0.065, "dopants": {"Dy": {"effective_coordination_number": 4.58, "oxygen_bond_angstrom": 2.236, "share_of_its_oxygens_on_Si": 0.28, "share_of_its_oxygens_on_Hf": 0.39}, "V": {"effective_coordination_number": 3.86, "oxygen_bond_angstrom": 1.718, "share_of_its_oxygens_on_Si": 0.25, "share_of_its_oxygens_on_Hf": 0.38}}, "Si_O_Si_bridges": 43, "oxygens_on_one_Si": 10, "O_O_bonds": 0}, "structure_from_the_learned_potentials": {"cell_angstrom": [10.5, 10.5, 30.0], "elements": "O O Si O O O O Si O O O Si O O O Si O Si Si O O O O O O O Si O Si Si O O O Si O O Si O Si O Si O O O O Si O O Si O Si O O O O Si O O Si O O Si Si O O Si Si O Si Si O O O Hf O Hf O Hf Hf Hf Hf Hf O O O O O Hf O O O O O O O Hf O Hf O Hf O Hf O O Hf O Hf O Hf O O O Hf O O O O Hf O O O O O Hf O Hf Hf O O O Hf O Hf O O O O Hf O Hf O O O O V O O O O O V O Dy V O O O Dy O O V O O O Dy O Dy O", "tags": "011101100111100111110100110110010101000001100110000011000111101100001101111222121222221211121211222122211122121111222122121211211211111122222121111111111111111111111111", "positions_angstrom": [[8.967, 6.445, 8.426], [0.787, 0.101, 10.54], [1.3, 3.354, 12.012], [5.616, 9.483, 10.773], [9.405, 0.626, 8.312], [0.75, 5.619, 15.166], [9.188, 5.028, 10.544], [9.169, 3.607, 6.557], [5.308, 5.463, 5.598], [3.411, 4.226, 14.631], [7.485, 7.478, 10.471], [5.887, 7.897, 10.799], [5.741, 7.395, 12.332], [7.286, 8.563, 8.189], [1.901, 3.538, 7.839], [9.794, 0.001, 9.809], [8.889, 0.777, 10.924], [2.044, 4.363, 9.212], [1.412, 8.472, 13.576], [2.805, 9.272, 9.752], [4.008, 9.13, 7.678], [3.623, 4.76, 9.438], [6.119, 5.39, 8.031], [0.86, 5.498, 9.099], [3.43, 0.401, 11.545], [3.828, 1.637, 20.411], [3.455, 10.267, 8.674], [6.15, 4.33, 11.678], [2.18, 9.926, 11.072], [6.698, 5.622, 6.479], [3.082, 10.198, 5.516], [0.258, 7.331, 13.417], [2.336, 0.606, 7.85], [9.092, 1.635, 12.316], [7.866, 4.524, 6.132], [10.472, 2.486, 12.263], [9.377, 0.523, 6.685], [7.292, 7.122, 6.123], [1.704, 3.716, 6.236], [3.676, 7.601, 5.383], [1.979, 0.696, 6.255], [7.738, 7.65, 14.051], [9.122, 5.354, 13.71], [3.804, 6.419, 7.563], [4.608, 0.813, 9.197], [3.68, 2.739, 13.93], [5.852, 1.589, 11.302], [8.884, 2.026, 6.232], [8.414, 7.812, 9.1], [9.402, 3.874, 8.142], [4.685, 5.792, 8.754], [0.396, 0.261, 6.107], [1.634, 3.404, 10.443], [2.597, 2.722, 12.732], [2.661, 4.949, 5.673], [9.754, 5.168, 9.047], [0.123, 4.007, 5.874], [1.095, 4.859, 12.624], [6.241, 2.851, 12.243], [2.179, 9.598, 19.092], [5.003, 6.958, 9.845], [7.172, 8.71, 6.555], [0.16, 5.694, 13.63], [5.242, 2.673, 13.528], [8.358, 9.813, 6.186], [4.127, 9.036, 6.062], [3.829, 6.07, 5.98], [2.122, 2.226, 5.679], [10.053, 0.099, 14.817], [4.894, 0.452, 10.771], [5.762, 9.239, 5.89], [9.516, 8.887, 9.615], [8.91, 2.252, 18.803], [3.886, 3.118, 19.023], [3.947, 4.318, 20.985], [3.901, 9.383, 23.082], [0.4, 5.502, 24.562], [2.148, 1.547, 24.186], [3.882, 8.334, 19.441], [7.397, 4.139, 23.092], [5.502, 5.627, 20.501], [2.15, 6.799, 24.19], [9.14, 5.55, 22.611], [7.402, 7.947, 24.617], [9.137, 0.299, 22.599], [0.399, 7.945, 24.613], [5.868, 7.303, 19.286], [0.399, 4.136, 23.088], [0.889, 8.073, 17.037], [0.38, 9.645, 20.933], [7.315, 9.538, 20.827], [5.652, 8.269, 22.802], [4.893, 4.875, 18.701], [2.148, 5.548, 22.607], [7.157, 4.225, 17.373], [0.422, 8.342, 19.362], [7.397, 2.694, 24.615], [7.399, 9.385, 23.083], [9.146, 3.023, 22.799], [9.266, 5.676, 20.419], [9.148, 8.269, 22.799], [0.398, 9.384, 23.084], [7.394, 0.252, 24.557], [0.366, 4.338, 20.982], [7.483, 8.686, 18.889], [5.967, 2.423, 19.11], [9.145, 1.548, 24.185], [5.647, 3.022, 22.801], [2.055, 0.555, 20.438], [5.65, 5.551, 22.609], [7.417, 1.576, 20.953], [2.194, 7.167, 19.089], [0.32, 3.209, 19.228], [1.671, 3.517, 16.609], [3.901, 0.249, 24.556], [2.151, 3.02, 22.796], [0.399, 2.692, 24.608], [9.061, 0.636, 20.476], [5.646, 0.3, 22.597], [3.9, 7.944, 24.613], [9.791, 4.832, 18.726], [2.149, 8.27, 22.798], [7.389, 4.921, 20.805], [5.651, 6.798, 24.195], [2.472, 7.934, 14.722], [2.05, 1.491, 16.589], [5.647, 1.545, 24.186], [0.455, 6.891, 20.788], [3.89, 6.891, 20.864], [0.391, 0.252, 24.555], [5.743, 0.659, 20.481], [4.005, 9.679, 20.942], [2.169, 5.718, 20.512], [5.727, 10.01, 18.673], [3.977, 1.909, 17.424], [0.303, 1.704, 20.676], [7.396, 5.502, 24.573], [9.148, 6.8, 24.195], [3.896, 2.692, 24.615], [3.899, 4.136, 23.089], [2.146, 0.297, 22.603], [2.144, 4.217, 19.132], [3.899, 5.502, 24.564], [4.054, 8.111, 17.309], [6.066, 7.866, 14.081], [6.971, 1.565, 16.773], [3.386, 1.566, 14.978], [1.667, 1.692, 18.6], [7.413, 7.657, 17.091], [5.47, 6.606, 14.999], [2.49, 8.331, 16.458], [3.061, 5.894, 16.703], [5.653, 6.228, 17.157], [7.319, 2.688, 17.995], [9.247, 9.505, 15.646], [7.835, 2.632, 12.559], [9.135, 0.686, 13.614], [5.186, 0.298, 16.525], [8.956, 7.381, 19.388], [9.198, 9.84, 18.878], [2.244, 4.851, 15.754], [0.272, 1.202, 15.746], [2.683, 10.013, 16.401], [0.798, 9.862, 14.029], [7.789, 5.63, 12.004], [5.624, 9.349, 14.777], [9.124, 7.478, 15.767], [2.064, 8.72, 12.134]]}, "structure_after_r2SCAN": {"cell_angstrom": [10.5, 10.5, 30.0], "elements": "O O Si O O O O Si O O O Si O O O Si O Si Si O O O O O O O Si O Si Si O O O Si O O Si O Si O Si O O O O Si O O Si O Si O O O O Si O O Si O O Si Si O O Si Si O Si Si O O O Hf O Hf O Hf Hf Hf Hf Hf O O O O O Hf O O O O O O O Hf O Hf O Hf O Hf O O Hf O Hf O Hf O O O Hf O O O O Hf O O O O O Hf O Hf Hf O O O Hf O Hf O O O O Hf O Hf O O O O V O O O O O V O Dy V O O O Dy O O V O O O Dy O Dy O", "tags": "011101100111100111110100110110010101000001100110000011000111101100001101111222121222221211121211222122211122121111222122121211211211111122222121111111111111111111111111", "positions_angstrom": [[8.967, 6.445, 8.426], [0.814, 0.054, 10.54], [1.318, 3.267, 11.949], [5.642, 9.456, 10.782], [9.405, 0.626, 8.312], [0.846, 5.384, 15.18], [9.2, 5.035, 10.55], [9.169, 3.607, 6.557], [5.308, 5.463, 5.598], [3.418, 4.065, 14.57], [7.492, 7.47, 10.477], [5.891, 7.868, 10.802], [5.676, 7.288, 12.303], [7.286, 8.563, 8.189], [1.901, 3.538, 7.839], [9.82, -0.021, 9.801], [8.923, 0.71, 10.946], [2.036, 4.359, 9.207], [1.544, 8.329, 13.604], [2.823, 9.251, 9.743], [4.008, 9.13, 7.678], [3.611, 4.769, 9.447], [6.119, 5.39, 8.031], [0.86, 5.498, 9.099], [3.467, 0.338, 11.552], [3.952, 1.111, 20.398], [3.455, 10.267, 8.674], [6.302, 4.242, 11.804], [2.208, 9.875, 11.082], [6.698, 5.622, 6.479], [3.082, 10.198, 5.516], [0.375, 7.196, 13.464], [2.336, 0.606, 7.85], [9.159, 1.493, 12.377], [7.866, 4.524, 6.132], [10.512, 2.391, 12.288], [9.377, 0.523, 6.685], [7.292, 7.122, 6.123], [1.704, 3.716, 6.236], [3.676, 7.601, 5.383], [1.979, 0.696, 6.255], [7.727, 7.456, 13.893], [9.202, 5.303, 13.775], [3.804, 6.419, 7.563], [4.608, 0.813, 9.197], [3.664, 2.593, 13.836], [5.895, 1.565, 11.271], [8.884, 2.026, 6.232], [8.414, 7.812, 9.1], [9.402, 3.874, 8.142], [4.685, 5.792, 8.754], [0.396, 0.261, 6.107], [1.57, 3.347, 10.369], [2.687, 2.686, 12.554], [2.661, 4.949, 5.673], [9.754, 5.168, 9.047], [0.123, 4.007, 5.874], [1.116, 4.764, 12.566], [6.316, 2.737, 12.312], [2.317, 9.12, 19.086], [5.008, 6.966, 9.819], [7.172, 8.71, 6.555], [0.265, 5.559, 13.654], [5.246, 2.514, 13.531], [8.358, 9.813, 6.186], [4.127, 9.036, 6.062], [3.829, 6.07, 5.98], [2.122, 2.226, 5.679], [10.13, -0.136, 14.874], [4.922, 0.43, 10.764], [5.762, 9.239, 5.89], [9.534, 8.87, 9.595], [9.004, 1.716, 18.831], [3.952, 2.59, 18.993], [4.077, 3.77, 20.974], [4.027, 8.834, 23.086], [0.526, 4.953, 24.566], [2.274, 0.998, 24.19], [4.03, 7.825, 19.455], [7.523, 3.59, 23.096], [5.618, 5.06, 20.48], [2.276, 6.25, 24.194], [9.266, 5.0, 22.615], [7.528, 7.398, 24.621], [9.263, -0.25, 22.603], [0.525, 7.396, 24.617], [6.006, 6.736, 19.24], [0.525, 3.587, 23.092], [1.092, 7.735, 17.017], [0.511, 9.11, 20.932], [7.464, 9.006, 20.836], [5.778, 7.72, 22.806], [4.973, 4.349, 18.664], [2.274, 4.999, 22.611], [7.224, 3.686, 17.354], [0.553, 7.834, 19.362], [7.523, 2.145, 24.619], [7.525, 8.836, 23.087], [9.272, 2.474, 22.803], [9.381, 5.144, 20.43], [9.274, 7.72, 22.802], [0.524, 8.835, 23.088], [7.52, -0.297, 24.561], [0.476, 3.805, 20.988], [7.625, 8.147, 18.91], [6.073, 1.894, 19.126], [9.271, 0.999, 24.189], [5.774, 2.473, 22.805], [2.19, 0.042, 20.446], [5.777, 5.002, 22.613], [7.547, 1.042, 20.978], [2.339, 6.684, 19.098], [0.438, 2.704, 19.241], [1.848, 3.228, 16.612], [4.027, -0.3, 24.56], [2.277, 2.47, 22.8], [0.526, 2.143, 24.612], [9.183, 0.098, 20.482], [5.772, -0.25, 22.601], [4.026, 7.395, 24.617], [9.871, 4.287, 18.741], [2.276, 7.72, 22.802], [7.508, 4.385, 20.806], [5.777, 6.249, 24.199], [2.646, 7.714, 14.664], [2.161, 1.171, 16.511], [5.773, 0.996, 24.19], [0.579, 6.364, 20.766], [4.046, 6.358, 20.856], [0.517, -0.298, 24.559], [5.863, 0.153, 20.526], [4.118, 9.149, 20.958], [2.303, 5.225, 20.521], [5.835, 9.464, 18.768], [4.133, 1.484, 17.302], [0.434, 1.161, 20.646], [7.522, 4.953, 24.577], [9.274, 6.25, 24.198], [4.022, 2.142, 24.619], [4.025, 3.587, 23.093], [2.272, -0.252, 22.607], [2.248, 3.756, 19.142], [4.025, 4.952, 24.568], [4.22, 7.828, 17.296], [6.043, 7.592, 14.069], [7.102, 0.976, 16.847], [3.184, 1.423, 14.795], [1.902, 1.294, 18.588], [7.518, 7.213, 17.044], [5.59, 6.263, 14.975], [2.662, 8.023, 16.437], [3.246, 5.631, 16.698], [5.819, 5.681, 17.141], [7.428, 2.154, 18.014], [9.303, 9.196, 15.57], [7.87, 2.416, 12.696], [9.299, 0.494, 13.624], [5.284, -0.28, 16.732], [9.065, 6.845, 19.398], [9.329, 9.303, 18.87], [2.337, 4.613, 15.793], [0.274, 0.926, 15.899], [2.844, 9.716, 16.374], [0.953, 9.694, 14.152], [7.849, 5.647, 12.054], [5.61, 9.028, 14.822], [9.115, 7.165, 15.587], [2.092, 8.655, 12.128]]}, "notes_on_the_results": {"known_limit": "Where our DFT code holds a lanthanide's 4f shell in the core, it uses pslibrary's PAW files with an added f projector. That projector was set by agreement with VASP, so a repeat in VASP isn't wholly independent. "}, "run_times": ["melt and quench of 2 cells with the learned potential PET-MAD, 64 runs (168 atoms): 2,543 to 5,725 s each on 4 vCPUs (AMD EPYC, Intel Xeon).", "r²SCAN relaxation in our DFT code, 128 runs (168 atoms): 115 to 1,198 s each on 16 vCPUs (AMD EPYC, Intel Xeon).", "HSE06 single point in our DFT code, 4 runs (168 atoms): 693 to 1,513 s each on 16 vCPUs (AMD EPYC, Intel Xeon)."]}